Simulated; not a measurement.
{"formula": "BaAu2InSe4", "space_group": "I222", "property": "plasma frequency and Fermi velocity", "method": {"name": "r²SCAN+rVV10", "program": "The DFT code and BoltzTraP2 26.3.1", "known_error": "In our tests on 28 metals, its plasma frequencies missed the measured ones by 13% in the median and were mostly too high, most of all in the magnets Fe and FeSn, at 1.7 and 2.6 times the measured."}, "notes": ["BoltzTraP2 interpolated the bands from 171 irreducible k-points. The sums over the Fermi surface are at 300 K, without spin–orbit coupling. The plasma frequency is Drude's, unscreened. All electrons are taken to have one mean free path λ, which isn't calculated. Correlations that make electrons heavier are left out."], "values": {"plasma_frequency_eV": 2.17, "rms_fermi_velocity_1e5_m_per_s": 3.94, "resistivity_times_mean_free_path_1e-16_ohm_m2": 45.2, "lowest_plasma_frequency_eV": 1.89, "highest_plasma_frequency_eV": 2.36, "resistivity_times_mean_free_path_along_best_axis_1e-16_ohm_m2": 41.3, "resistivity_times_mean_free_path_along_worst_axis_1e-16_ohm_m2": 54.1}, "structure": {"cell": {"a": 7.076, "b": 7.311, "c": 8.294}, "sites": [["Ba", "2a", 0, 0, 0], ["Au", "4j", 0, 0.5, 0.1724], ["In", "2c", 0, 0, 0.5], ["Se", "8k", 0.2149, 0.2028, 0.3202]], "relaxed_in": "r²SCAN+rVV10", "starting_structure": "a calculated one from the Alexandria database"}, "ground_state": {"method": "r²SCAN+rVV10", "program": "dft", "energy_above_hull_meV_per_atom": 55, "magnetic_order": "none"}, "notes_on_the_results": {"notes": ["The plasma frequency is 2.36 eV along b, 2.22 along a and 1.89 along c, with a root mean square of 2.17. On their own k-mesh, these sums have 0.31 states per eV and atom at the Fermi level.", "The resistivity times λ is 41.3 × 10⁻¹⁶ Ω m² along a, 42.2 along b and 54.1 along c, with a harmonic mean of 45.2."]}, "run_times": {"this_property": ["r²SCAN+rVV10 single point with band energies, 3 runs (8 atoms, 6×6×6 k-mesh): from 16 s (bands at 64 k-points) to 33 s (bands at 320 k-points) on 16 vCPUs (AMD EPYC), summing to 73 s.", "BoltzTraP2, band interpolation and Boltzmann transport, 2 runs (8 atoms, 2 bands): 2 s (64 irreducible k-points) and 2 s (171 irreducible k-points) on 4 vCPUs (AMD EPYC).", "Together these used 20 vCPU-minutes."]}}